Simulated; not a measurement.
{"formula": "MoCo2Ir", "space_group": "Cmcm", "property": "magnetic moments under pressure", "method": {"name": "r²SCAN, from cells of slightly less and more volume with the shape and atoms relaxed, at 0 K", "program": "dft", "known_error": "In our tests of r²SCAN on three strongly magnetic metals, the net moment's fall with pressure was within 12% of the measured one in two of them, but three times too small in YFe₂, and in 29 crystals whose d ln m/d ln V was 1 or more, another meta-GGA found no magnetic order in half, and typically differed by a factor of two in the rest."}, "notes": ["The values leave out spin–orbit coupling.", "The remaining notes are on the crystal's structure and ground state.", "r²SCAN puts the magnetic metals Cr, Fe and Co too low in energy beside many of their compounds, so one that has been made can seem unstable, most of all where that element is among its competing phases.", "r²SCAN can give a metal moments that are too large, or that the real one lacks, and can choose the wrong order."], "structure": {"cell": {"a": 5.336, "b": 8.961, "c": 4.216}, "sites": [["Mo", "4c", 0, 0.1633, 0.25], ["Co", "8g", 0.2454, 0.9212, 0.25], ["Ir", "4c", 0, 0.6621, 0.25]], "relaxed_in": "r²SCAN", "starting_structure": "a calculated one from the Open Quantum Materials Database"}, "values": {"log_moment_slope_with_log_volume": 2.31, "hydrostatic_bulk_modulus_GPa": 265}, "ground_state": {"method": "r²SCAN", "program": "dft", "energy_above_hull_meV_per_atom": 84, "magnetic_order": "antiferromagnetic"}, "notes_on_the_results": {"notes": ["With 2% less and more volume (steps of 0.02 in ln V), and the shape and atoms relaxed, in the same magnetic order, the pressure changes by +5.56 and −5.04 GPa, which is a bulk modulus of 265 GPa. Each 1% of volume changes a by 0.32%, b by 0.33% and c by 0.35%.", "The integral of the spin density's size, which is 0.83 μB per atom, changes by −4.65% when squeezed and by +4.58% when stretched, so d ln m/d ln V is 2.31."]}, "run_times": {"this_property": ["r²SCAN relaxation in a fixed cell, 6 runs (16 atoms, 432 k-points, spin-polarised): from 16 s (2 steps) to 54 s (4 steps) on 16 vCPUs, summing to 3.5 min."]}}